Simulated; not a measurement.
{"formula": "Ca2Fe12P7", "space_group": "Pm", "property": "orbital make-up of the electronic states", "method": {"name": "r²SCAN, with Löwdin's projections of the states", "program": "our DFT code", "known_error": "In our tests on 61 crystals, our DFT code and VASP agreed within 0.05 eV on a centre and 1 point on a share nine times in ten, but another choice of orbitals often changes a share by 10 to 60% of itself, and typically moves a centre by 0.1 eV, or by 0.3 for an early metal's d and 0.7 for a metal's p."}, "notes": ["Our DFT code projects the states on free atoms' orbitals, made orthogonal by Löwdin's method, and our own script averages over energy, so counts and shares are approximate.", "A shell's centre is the mean energy of the middle 80% of its filled states, over all its element's atoms, and its marks are the means around their 10% and 90% points. Its count includes its share of the bonds, so a formally empty shell has one too.", "Energies are from the Fermi level, and states are counted down to −12 eV, or −17 for P 3p. A shell may have gaps between its marks, so its centre is a mean and needn't be a level. Weight in a distant band can pull a mark far out, and the centre too.", "Densities of states are of both spins, and are converged to about 5%, except beside narrow peaks and in dips. Those at the Fermi level are averaged over about 0.1 eV, so beside a steep edge they take in its tail.", "The rest of the states lies in shells that aren't named, such as most elements' outer s, or in no orbital, as between the atoms. Most metals' empty p shells aren't projected on, so their neighbours' counts and shares take in part of that weight.", "The empty d shell of Ca is projected on for the shares, and not for the counts.", "The d shell of Ca is wide enough to take in part of the neighbours' states, so its weight at the Fermi level can be too high.", "The remaining notes are on the crystal's structure and ground state.", "r²SCAN puts the magnetic metals Cr, Fe and Co too low in energy beside many of their compounds, so one that has been made can seem unstable, most of all where that element is among its competing phases.", "A non-collinear magnetic order, of which none was calculated, may be lower.", "r²SCAN can give a metal moments that are too large, or that the real one lacks, and can choose the wrong order."], "values": {"filled_shells": {"Fe 3d": {"electrons_per_atom": 6.8, "centre_eV": -2.88, "lower_mark_eV": -5.3, "upper_mark_eV": -0.8}, "P 3p": {"electrons_per_atom": 4.1, "centre_eV": -4.99, "lower_mark_eV": -7.0, "upper_mark_eV": -1.8}}, "states_at_the_fermi_level_per_eV_per_atom": 0.37, "mean_states_per_eV_per_atom_in_ranges_from_the_fermi_level": {"−1.5 to 0 eV": 0.67, "−0.3 to 0 eV": 0.45, "0 to 0.3 eV": 0.47, "0 to 1.5 eV": 0.8}, "shares_at_the_fermi_level_percent": {"Fe 3d": 80, "P 3p": 9, "Ca 3d": 3, "the rest": 8}, "states_at_the_fermi_level_per_eV_per_atom_of_its_element": {"Ca 3d": 0.13, "Fe 3d": 0.52, "P 3p": 0.1}}, "structure": {"cell": {"a": 9.328, "b": 3.542, "c": 9.476, "beta": 119.37}, "sites": [["Ca", "1a", 0, 0, 0], ["Ca", "1b", 0.3329, 0.5, 0.664], ["Fe", "1a", 0.0916, 0, 0.7097], ["Fe", "1a", 0.2884, 0, 0.3759], ["Fe", "1a", 0.4044, 0, 0.1714], ["Fe", "1a", 0.6157, 0, 0.8993], ["Fe", "1a", 0.7855, 0, 0.6055], ["Fe", "1a", 0.8256, 0, 0.2194], ["Fe", "1b", 0.0546, 0.5, 0.2851], ["Fe", "1b", 0.2311, 0.5, 0.9398], ["Fe", "1b", 0.5313, 0.5, 0.427], ["Fe", "1b", 0.5738, 0.5, 0.1256], ["Fe", "1b", 0.7078, 0.5, 0.765], ["Fe", "1b", 0.8943, 0.5, 0.4745], ["P", "1a", 0.079, 0, 0.456], ["P", "1a", 0.3781, 0, 0.9222], ["P", "1a", 0.5418, 0, 0.6165], ["P", "1a", 0.6711, 0, 0.339], ["P", "1b", 0.2603, 0.5, 0.2], ["P", "1b", 0.7852, 0.5, 0.0443], ["P", "1b", 0.9517, 0.5, 0.7517]], "relaxed_in": "r²SCAN", "starting_structure": "a guess, made by putting other elements into another crystal's structure, and relaxing or resizing it with learned potentials"}, "ground_state": {"method": "r²SCAN", "program": "our DFT code", "energy_above_hull_meV_per_atom": 26, "magnetic_order": "ferrimagnetic"}, "notes_on_the_results": {"notes": ["Within 1.5 eV of the Fermi level the density of states, per eV and atom and averaged over about 0.1 eV, is highest (1.15) at +1.00 eV. Within 1.5 eV of the Fermi level it is lowest (0.37) at the Fermi level.", "The remaining notes are on the crystal's structure and ground state.", "The crystal's relaxation began in space group P-6 with 21 atoms in the primitive cell, and didn't keep that symmetry."]}, "run_times": {"this_property": ["Our DFT code, r²SCAN single point with density of states, 2 runs (21 atoms, 250 k-points, 1,216-point k-mesh for the density of states, spin-polarised): 5.1 to 5.2 min each on 16 vCPUs (AMD EPYC).", "Of these, the runs added for the analysis of the shells used 83 vCPU-minutes.", "Of these, the runs added for the analysis of the Fermi level used 82 vCPU-minutes."]}}